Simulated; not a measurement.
{"formula": "Bi2(SeO3)2(SeO4)", "space_group": "C2/c", "property": "surface energy and band edges", "of": {"face": "(1 1 0)", "termination": "O, with half a plane of O at 0.28 Å and Se at 0.61 Å beneath it as cut"}, "method": {"name": "r²SCAN on a slab, with HSE06 for the band edges that are marked so", "program": "dft", "known_error": "In our tests on ten faces, ionisation energies were on average 0.4 eV off in HSE06 and 0.8 in r²SCAN, and up to 1.1 and 1.7 too low (MgO), and seven faces' affinities 0.3 and 0.4 eV off on average, and up to 0.9 and 1.2; the surface energy is untested."}, "notes": ["The cut isn't flat, but goes round some atoms.", "The cut breaks 6.0 Bi–O (2.21 to 2.26 Å) bonds per nm², for the two new faces together.", "The slab is bare and stoichiometric. A learned potential (PET-OMat) chose its cut and starting positions, from which r²SCAN relaxed it, with its middle held. A reconstruction may have been missed.", "The remaining notes are on the crystal's structure and ground state.", "With spin–orbit coupling a gap in r²SCAN is usually too narrow, so it needn't be nearer the real one than the gap without."], "caution": "Some of these results are doubtful; see the notes after them.", "structure": {"cell": {"a": 15.994, "b": 7.568, "c": 8.089, "beta": 112.99}, "sites": [["Bi", "8f", 0.18, 0.1536, 0.1505], ["Se", "4e", 0, 0.8911, 0.25], ["Se", "8f", 0.1261, 0.4271, 0.4675], ["O", "8f", 0.0196, 0.2282, 0.9318], ["O", "8f", 0.0927, 0.0121, 0.305], ["O", "8f", 0.1294, 0.3747, 0.2654], ["O", "8f", 0.1914, 0.2711, 0.6112], ["O", "8f", 0.2053, 0.3995, 0.0185]], "relaxed_in": "r²SCAN", "starting_structure": "a measured one from the Crystallography Open Database", "slab": {"atoms": 90, "thickness_A": 20.2, "surface_cell": {"a": 8.09, "b": 8.85, "gamma": 110.7}}}, "values": {"surface_energy_J_per_m2": 0.31, "ionisation_energy_eV": 7.31, "electron_affinity_eV": 3.25, "ionisation_energy_hse06_eV": 7.91, "electron_affinity_hse06_eV": 2.92, "gap_at_face_eV": 4.06, "tensile_surface_stress_averaged_over_directions_N_per_m": -0.8, "outer_atoms_move_out_from_slab_middle_A": {"O": -0.28}}, "ground_state": {"method": "r²SCAN", "program": "dft", "energy_above_hull_meV_per_atom": 0, "magnetic_order": "none"}, "notes_on_the_results": {"notes": ["Relaxing moves O atoms by up to 1.1 Å, so the values are of a face that has rearranged, and may no longer end as it was cut.", "The values leave out spin–orbit coupling, which takes the crystal's gap from 4.06 to 3.65 eV, and can move both band edges.", "Another cut of this face gives 0.31 J/m².", "The remaining notes are on the crystal's structure and ground state.", "The ground state's band edges weren't searched for again with spin–orbit coupling, so its gap with that may be too wide.", "Without spin–orbit coupling, a wide gap in r²SCAN of an oxide of Bi is typically within about 10% of the measured edge of absorption."]}, "run_times": {"this_property": ["The learned potential PET-OMat, first guess at the structure, which DFT may not use (30 atoms): 15 s on 4 vCPUs (AMD EPYC).", "The learned potential PET-OMat, screening and relaxations of candidate slabs, 3 runs (at most 128 atoms): from 6.5 min (1 face) to 19 min (12 faces) on 16 vCPUs (AMD EPYC), summing to 33 min.", "r²SCAN relaxation in a fixed cell, 8 runs (cell with vacuum): from 39 s (60 atoms, 6 k-points, 10 steps) to 2.3 min (150 atoms, 4 k-points, 8 steps) on 16 vCPUs (AMD EPYC), summing to 9.2 min.", "r²SCAN single point, 12 runs (cell with vacuum): from 14 s (60 atoms, 9 k-points) to 70 s (150 atoms, 6 k-points) on 16 vCPUs (AMD EPYC), summing to 5.3 min.", "r²SCAN single point, 3 runs (30 atoms, 36 k-points): 15 to 33 s each on 4 vCPUs (AMD EPYC), summing to 80 s.", "r²SCAN single point with band energies, 4 runs (cell with vacuum): from 58 s (90 atoms, 9 k-points, bands at 16 k-points) to 3.0 min (150 atoms, 6 k-points, bands at 17 k-points) on 16 vCPUs (AMD EPYC), summing to 6.3 min.", "r²SCAN single point with band energies (30 atoms, 16 k-points, bands at 1 k-point): 13 s on 4 vCPUs (AMD EPYC).", "HSE06 single point with band energies (30 atoms, 16 k-points, bands at 3 k-points): 30 s on 16 vCPUs (AMD EPYC).", "HSE06 single point (90 atoms, 2 k-points, cell with vacuum): 38 min on 32 vCPUs (AMD EPYC).", "HSE06 single point, 3 runs (60 atoms, 4 k-points, cell with vacuum): 63 to 86 min each on 16 vCPUs (AMD EPYC), summing to 3.6 h.", "Together these used 93 vCPU-hours.", "These runs were for 4 cuts of its faces together."]}}